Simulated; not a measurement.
{"formula": "Sc3FeC4", "space_group": "Immm", "property": "relaxed structure and formation energy", "method": {"name": "r²SCAN", "program": "dft", "known_error": "On magnetic metals in our tests, it missed measured formation enthalpies by 0.08 eV per atom and volumes by 2% on average. Its competing phases and elements may have used one too. Put on one zero, their energies agreed within 0.13 meV per atom in nine of ten, but about one magnetic run in fifty ended in another state."}, "notes": ["A learned potential took the relaxation's first steps, and DFT finished it. No distortion of lower symmetry was looked for, except any that an order of spins or orbitals brings, so the crystal may be unstable against one.", "The hull is built from a list of measured and predicted phases of these elements, in the same method. Most of those were relaxed by a learned potential and then loosely by DFT, which in a few left the potential's cell as it was.", "In our tests the cohesive energies of 22 transition metals missed by 0.4 eV per atom on average, and a compound carries its elements' errors in proportion.", "The states at the Fermi level are averaged over about 0.1 eV.", "A label such as Sc1 counts that element's sites, in the structure's order.", "The formation energy is relative to hcp Sc (ferromagnetic in r²SCAN, unlike the real metal; the moments lower that metal by about 40 meV per Sc atom), ferromagnetic bcc Fe and graphite.", "Our list of phases has no other structure of this formula, so none was compared.", "r²SCAN puts the magnetic metals Cr, Fe and Co too low in energy beside many of their compounds, so one that has been made can seem unstable, most of all where that element is among its competing phases. In our tests, the formation energies of CoSb, Co₂P, Zr₂Co, HfCo₂, FeGe, FeSi and Cr₃Si lay about 0.1 to 0.2 eV per atom above measured ones, but those of Pt's alloys with Cr or Fe (CrPt₃, FePt, FePt₃ and Fe₃Pt) lay about as far below.", "r²SCAN can give a metal moments that are too large, or that the real one lacks, and can choose the wrong order."], "caution": "Some of these results are doubtful; see the notes after them.", "values": {"formation_energy_eV_per_atom": -0.502, "energy_above_hull_meV_per_atom": 0, "cohesive_energy_eV_per_atom": 6.4, "band_gap_eV": 0.0, "states_at_fermi_level_per_eV_per_atom": 0.25, "unenhanced_sommerfeld_coefficient_mJ_per_K2_per_mol_of_atoms": 0.59, "density_g_per_cm3": 4.42, "volume_Å3_per_atom": 11.21, "magnetic_order": "ferrimagnetic", "kind_of_order_is_decided_in_this_method": true, "net_moment_μB_per_formula_unit": 0.5, "dimensions_of_bonding": 3, "is_polar": false, "nearest_neighbours_Å": {"C–C": 1.45, "Fe–C": 2.08, "Sc–C": 2.36}, "neighbours": {"Sc1": "8 C at 2.38 Å, 4 Fe at 2.78 Å and 6 Sc (4 at 3.14 and 2 at 3.43 Å)", "Sc2": "6 C (2 at 2.36 and 4 at 2.38 Å), 2 Fe at 2.84 Å and 8 Sc (6 at 3.14 and 2 at 3.43 Å)", "Fe": "4 C at 2.08 Å and 8 Sc (4 at 2.78 and 4 at 2.84 Å)", "C": "1 C at 1.45 Å, 1 Fe at 2.08 Å (C–C–Fe 134°) and 5 Sc (1 at 2.36 and 4 at 2.38 Å)"}, "shortest_distances_of_other_pairs_Å": {"Fe–Fe": 3.43}, "lowest_mixture_of_other_formulas": [{"formula": "Sc3C4", "space_group": "P4/mnc", "share_of_atoms": 0.875, "formation_energy_eV_per_atom": -0.554, "structure_is_from": "the Materials Project"}, {"formula": "Fe", "share_of_atoms": 0.125}], "energy_above_that_mixture_meV_per_atom": -17}, "measured": ["Measured at an unlisted temperature: a = 3.369 Å, b = 4.382 Å and c = 12.096 Å (Rohrmoser et al., Journal of the American Chemical Society, 2007; COD 4109720). The relaxed volume is 0.4% larger. In the measured cell, the relaxed fractional coordinates put every atom within 0.02 Å of its measured place.", "Measured: Sommerfeld coefficient 2.12 mJ/(K²·mol of atoms).", "Measured: Sommerfeld coefficient 2.12 mJ/(K²·mol of atoms) (from C/T vs T^2 fit between 7 and 14 K, specific heat).", "Measured: band gap 0 eV (a metal, no gap).", "Measured: volume 11.16 Å³/atom (293 K, diffraction)."], "structure": {"cell": {"a": 3.429, "b": 4.368, "c": 11.973}, "sites": [["Sc", "2a", 0, 0, 0], ["Sc", "4j", 0.5, 0, 0.3114], ["Fe", "2c", 0.5, 0.5, 0], ["C", "8l", 0, 0.334, 0.3758]], "relaxed_in": "r²SCAN", "before_relaxation": {"source": "a measured one from the Crystallography Open Database", "space_group": "Immm", "cell": {"a": 3.369, "b": 4.382, "c": 12.096}, "sites": [["Sc", "2a", 0, 0, 0], ["Sc", "4j", 0.5, 0, 0.3111], ["Fe", "2c", 0.5, 0.5, 0], ["C", "8l", 0, 0.3346, 0.3748]]}}, "notes_on_the_results": {"notes": ["Through its 8 C, Sc1 shares faces with 2 Sc, edges with 8 Sc and 4 Fe, and corners with 8 Sc. Through its 6 C, Sc2 shares edges with 10 Sc and 2 Fe, and corners with 4 Sc (Sc–C–Sc 155°) and 2 Fe. Through its 4 C, Fe shares edges with 8 Sc, and corners with 4 Sc.", "The relaxed crystal is itself among the listed phases, one from the Materials Project, and the Materials Project or the COD lists a sample in its space group.", "In its magnetic order, a distortion shifts atoms by up to 0.02 Å, which is averaged out in the structure that is given.", "Its electrons could fill whole bands, but these overlap the next by at least 1.06 eV."]}, "run_times": {"relaxation_and_ground_state": ["r²SCAN single point, 7 runs (8 atoms): from 5 s (480 k-points, light settings) to 17 s (144 k-points, spin-polarised) on 4 vCPUs, summing to 70 s.", "r²SCAN single point, 10 runs (spin-polarised): from 10 s (16 atoms, 240 k-points, light settings) to 28 s (16 atoms, 525 k-points) on 16 vCPUs (AMD EPYC), summing to 2.5 min.", "r²SCAN relaxation, 3 runs (spin-polarised): from 12 s (8 atoms, 405 k-points, 8 steps) to 26 s (16 atoms, 240 k-points, 6 steps) on 16 vCPUs (AMD EPYC), summing to 58 s.", "r²SCAN single point, 2 runs (spin-polarised, light settings): 12 s (16 atoms, 288 k-points) and 53 s (32 atoms, 140 k-points) on 16 vCPUs (AMD EPYC).", "r²SCAN single point with band energies (16 atoms, 525 k-points, bands at 314 k-points, spin-polarised): 67 s on 16 vCPUs (AMD EPYC).", "Together these used 96 vCPU-minutes."]}}